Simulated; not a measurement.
{"formula": "AgSeS2O8", "space_group": "C2/m", "property": "vacancy", "of": {"defect": "Se vacancy", "charge": 0}, "method": {"name": "r²SCAN+rVV10 supercell, relaxed in a fixed cell", "program": "dft", "known_error": "In 25 pure metals the vacancy's energy was 0.3 eV from the measured one on average and up to 1.1 eV off, and five vacancies other than O's in compounds with a gap were 0.2 to 1.1 eV too low; no alloy or metallic compound was checked, and of magnetic compounds only two oxides, whose O vacancies were 0.3 and 0.9 eV too high."}, "notes": ["Only the neutral defect was calculated, though in a crystal with a gap a charged one may cost less.", "The remaining notes are on the crystal's structure and ground state.", "Where the moments lie on non-metals, the gap in r²SCAN+rVV10 can be far narrower than a hybrid functional's.", "r²SCAN+rVV10 can choose the wrong magnetic order, or give one to a crystal that really has none."], "caution": "The crystal's structure or ground state is in some doubt; see the notes after the results.", "values": {"formation_energy_with_its_atom_put_in_its_element_eV": null, "element_as": null, "change_of_net_moment_muB": null}, "structure": {"cell": {"a": 8.766, "b": 5.104, "c": 7.324, "beta": 100.25}, "sites": [["Ag", "2a", 0, 0, 0], ["Se", "2c", 0, 0, 0.5], ["S", "4i", 0.3748, 0, 0.263], ["O", "4i", 0.2907, 0, 0.0751], ["O", "4i", 0.2886, 0, 0.4125], ["O", "8j", 0.0148, 0.2608, 0.7162]], "relaxed_in": "r²SCAN+rVV10", "starting_structure": "a calculated one from the Alexandria database"}, "ground_state": {"method": "r²SCAN+rVV10", "program": "dft", "energy_above_hull_meV_per_atom": 111, "magnetic_order": "antiferromagnetic"}, "notes_on_the_results": {"notes": ["Its energy isn't settled. Of the 57 atoms over 5.1 Å away, it moves 34 by more than the 0.5 Å that is allowed. The largest such move is O's 1.79 Å, so the supercell may be too small for it, or the crystal unstable. The crystal itself has a lower form, into which the defect lets it relax. With the atom put back, the supercell of 96 atoms relaxes to 34 meV per atom under the crystal, or 3.23 eV in all. There O has moved furthest, by 2.20 Å, and to within 0.1 Å the space group is P1. It changes the moments of atoms over 5.1 Å away by up to 0.3 μB, so the supercell has left the crystal's magnetic state. In a supercell of 96 atoms that repeats every 11.0 Å, the calculation gave −0.39 eV for the vacancy, against trigonal Se (space group P3_121). The vacancy is set against the supercell relaxed without it, which lies 3.23 eV under the undistorted crystal. The cell's net moment changed by 2.00 μB. A lone vacancy's energy in this crystal may be very different, so nothing here counts as a value. A learned potential (PET-OMat) finds the crystal itself ready to distort, as DFT does, so DFT started from the undistorted crystal. There was no general search for other minima, and one may be lower. Five further starting structures for DFT had a new bond or two between the vacancy's anions, or one anion moved into the empty site. One of the first kind gave the lowest form, though those anions moved apart again. Its lead over the other forms may include the crystal's own gain.", "The remaining notes are on the crystal's structure and ground state.", "The crystal's relaxation moved far from the starting structure.", "The crystal's strongest bonds, judged by their lengths, formed layers before its relaxation, and now form a three-dimensional network."]}, "run_times": {"this_property": ["The learned potential PET-OMat, relaxations of a supercell with a vacancy (95 atoms, 1 defect position): 3.5 min on 16 vCPUs (Intel Xeon).", "r²SCAN+rVV10 relaxation in a fixed cell, 8 runs (8 k-points, spin-polarised): from 3.1 min (95 atoms, 21 steps) to 35 min (96 atoms, 43 steps) on 16 vCPUs, summing to 77 min.", "r²SCAN+rVV10 single point, 16 runs (spin-polarised): from 13 s (24 atoms, 32 k-points) to 3.5 min (95 atoms, 36 k-points) on 16 vCPUs, summing to 27 min.", "r²SCAN+rVV10 relaxation in a fixed cell, unconverged (95 atoms, 8 k-points, spin-polarised, 61 steps): 16 min on 16 vCPUs (AMD EPYC).", "Together these used 33 vCPU-hours.", "Its runs, timed or not, include those on the perfect crystal, but not any shared ones behind its element's energy."]}}